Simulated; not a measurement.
{"formula": "Mg2Ga2SeS4", "space_group": "P-3m1", "property": "point defect", "of": {"defect": "F on S's site", "site": ["S", "2d", "1/3", "2/3", 0.8084]}, "method": {"name": "HSE06 supercell at one k-point, with the atoms held where r²SCAN+rVV10 left them after a search in PBEsol, and corrected for its size", "program": "VASP 6.6.1, with our DFT code for the band gap and the permittivities, and pydefect 0.10.1 for the correction", "known_error": "Twenty donors' levels were 0.13 eV from measured ones on average, but the eight deeper than 0.1 eV were 0.3 off and the worst 1.2; it binds localised holes less deeply than our study in r²SCAN, by up to 2 eV in the widest gaps."}, "notes": ["Charges from +1 to −1 were calculated, in a supercell of 63 atoms whose images lie 9.9 Å apart. There, at one mean-value k-point, away from Γ, VASP relaxed twelve defect structures with PBEsol, and then, with r²SCAN+rVV10, the best at each charge that the defect held. A relaxation stops, often at its first step in the second functional, once it is predicted to gain under 4 meV more in the first or 8 meV in the second, and that gain is counted. One that runs out of steps may have up to 50 meV left. The size correction (after Kumagai and Oba) uses a static permittivity of 7.3 to 10.8 by axis. Of two sites it is on the one that is lowest at a charge of +1, by 1.65 eV in PBEsol. Its other charges were started only there, and on another site its levels may differ.", "Only the nearest neighbours are listed, so longer bonds may be left out."], "caution": "The crystal's structure or ground state is in some doubt; see the notes after the results.", "values": {"host_band_gap_eV": 1.34, "stable_charges": [1, -1], "transition_levels": [{"charges": "+1/-1", "above_valence_band_eV": 0.73, "below_conduction_band_eV": 0.61}]}, "structure": {"cell": {"a": 3.734, "c": 15.343}, "sites": [["Mg", "2d", "1/3", "2/3", 0.1056], ["Ga", "2d", "1/3", "2/3", 0.6661], ["Se", "1a", 0, 0, 0], ["S", "2d", "1/3", "2/3", 0.3971], ["S", "2d", "1/3", "2/3", 0.8084]], "relaxed_in": "r²SCAN+rVV10", "starting_structure": "a calculated one, made by putting other elements into a structure from the Materials Project or the Crystallography Open Database and relaxing it with the learned potential PET-OMat"}, "ground_state": {"method": "r²SCAN+rVV10", "program": "our DFT code", "energy_above_hull_meV_per_atom": 42, "magnetic_order": "none"}, "notes_on_the_results": {"notes": ["VASP then ran HSE06 on four of the defect's structures and on the perfect cell, with the atoms held. Those are the states that were stable in r²SCAN or might become so, and the hybrid hasn't tested any other charge. The valence-band top is the perfect cell's highest level, moved by r²SCAN's step from its k-point to the true top, and the gap of 1.3 eV is HSE06's by our DFT code.", "As the Fermi level rises through the gap, the defect's charge goes from +1 to −1. (+1/−1) lies 0.73 eV above the valence-band top and 0.61 eV below the conduction-band bottom. It takes more than one electron at once (negative U), and there the charge 0 lies 0.13 eV higher.", "Counting from the valence-band top, the study from r²SCAN+rVV10's energies, in the same gap, has (+1/0) unsettled at 0.42 eV; (0/−1) at 0.81 eV. That study's energy at a charge of 0 isn't plain r²SCAN's, whose self-interaction tends to spread a carrier. The trapped hole's energy is taken from its orbital, as calculated in the same structure without that carrier.", "At a charge of +1, it has 1 Ga at 1.88 Å and 2 Mg at 2.68 to 2.73 Å, where S had 1 Ga at 2.18 Å and 3 Mg at 2.53 Å (of which 1 Mg is now 2.74 Å away), and lies 0.3 Å off the site. At a charge of −1, it has 3 Mg at 2.07 Å, where S had 1 Ga at 2.18 Å and 3 Mg at 2.53 Å (of which 1 Ga is now 2.66 Å away), and lies 0.8 Å off the site.", "With self-interaction taken out, the study in r²SCAN traps a hole 0.81 eV from the valence-band top, at a charge of 0. Methods can differ by half an eV or more on such a carrier, even on one structure.", "The remaining notes are on the crystal's structure and ground state.", "At its size, the gap in r²SCAN+rVV10 is typically 20 to 40% too narrow, by our tests, and can be under half the real one."]}, "run_times": {"this_property": ["Our DFT code, r²SCAN single point (9 atoms, 72 k-points): 4 s on 4 vCPUs (Intel Xeon 6975P-C).", "Our DFT code, r²SCAN single point (9 atoms, 300 k-points): 3 s on 16 vCPUs (AMD EPYC).", "Our DFT code, r²SCAN single point with band energies, 3 runs (9 atoms, 144 k-points): from 10 s (bands at 4 k-points) to 38 s (bands at 95 k-points) on 4 vCPUs, summing to 61 s.", "Our DFT code, HSE06 single point (9 atoms, 98 k-points): 23 s on 16 vCPUs (Intel Xeon).", "Our DFT code, r²SCAN DFPT Γ-point phonons, permittivity and Born charges with their ground state (9 atoms, 144 k-points, 432-point k-mesh for the density and further k-points of its own for the field's response): 3.1 min on 4 vCPUs (Intel Xeon 6975P-C).", "pydefect, finite-size charge corrections, 17 runs: 1 to 3 s each on 4 vCPUs, summing to 34 s.", "Its runs, timed or not, include those on the perfect crystal, and the semilocal search for the defect's structures."]}}